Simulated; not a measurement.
{"formula": "POF", "space_group": "P2_1", "property": "lattice thermal conductivity", "of": {"temperature_K": 600}, "method": {"name": "the phonons' Boltzmann equation with three-phonon, four-phonon and isotope scattering, and wave-like tunnelling between branches, on forces from r²SCAN+rVV10", "program": "The DFT code, phono3py 4.13 and FourPhonon 1.3, with our own scripts for the force constants", "known_error": "In our tests near 300 K, some in PBEsol, crystals that were too anharmonic for this method or had imaginary modes came out at 0.3 to 4 times the measured value."}, "notes": ["The crystal is taken as perfectly ordered, and any mixing of its elements on one kind of site, as in a solid solution, would usually lower the conductivity, and greatly if their masses differ widely.", "Wavevectors q are in the reciprocal axes of the conventional cell.", "The remaining notes are on the crystal's structure and ground state.", "The gap in r²SCAN+rVV10 is typically 20 to 30% too narrow, by our tests."], "caution": "Some of these results are doubtful; see the notes after them.", "structure": {"cell": {"a": 4.545, "b": 4.298, "c": 4.873, "beta": 106.96}, "sites": [["P", "2a", 0.0522, 0, 0.2215], ["O", "2a", 0.1312, 0.7855, 0.9685], ["F", "2a", 0.3848, 0.1521, 0.323]], "relaxed_in": "r²SCAN+rVV10", "starting_structure": "a calculated one from the Alexandria database"}, "values": {"conductivity_W_per_m_K": null}, "ground_state": {"method": "r²SCAN+rVV10", "program": "dft", "energy_above_hull_meV_per_atom": 127, "magnetic_order": "none"}, "notes_on_the_results": {"notes": ["The conductivity isn't settled, since the calculation gives its phonons a mean width of 28.8% of their frequencies, counting none as over 100%, which is too wide for the method, whose limit is 8%. That width may be the method's error, since the crystal has stiff bonds, with phonons up to 999 cm⁻¹, and where such bonds swing, as in a molecular ion, this method can overstate four-phonon scattering. Without four-phonon scattering, whose calculated rates are unsure once they are so high, the mean width would be 7.6%. The fitted force constants give no imaginary phonon.", "Much of the heat would pass by tunnelling between modes, which this method overestimates in a crystal of weakly bound layers, chains or molecules. The solution itself came to 1.07 W/(m K), as a mean over directions. That and the figures below may be far off, and count as no values. In our tests, crystals that were too anharmonic mostly came out at 0.4 to 0.9 times their measured conductivities, but CuI at 4 times. The force constants were fitted to the forces in 244 randomly displaced supercells, with Born charges found by perturbation theory with r²SCAN.", "By direction, the solution came to 0.76 W/(m K) along a, 1.78 along b and 0.56 along c, and its principal values are 0.49, 0.96 and 1.78. The lowest lies 23° from c. The lowest isn't settled, since much of it is tunnelling between modes, which this method overestimates across weakly bound layers or chains. The middle principal value, 0.96, may be too high, since 83% of it is tunnelling between modes, which this method overestimates across weakly bound chains or molecules.", "The heat capacity is 2.44 MJ/(m³ K). In displacements as large as classical thermal motion's, the cubic forces are 21% of the harmonic ones. The strongest bonds set that figure, which says little of a loosely held atom. Over all the modes, most of which carry little heat, the phonons' widths are on average 28.8% of their frequencies, and would be 7.6% without four-phonon scattering. Four-phonon collisions make 47% of the scattering of those that carry the heat.", "Half of the heat is carried by phonons below 345 cm⁻¹, and nine tenths below 828, in a spectrum that reaches 999 and whose widest gap runs from 148 to 240. Half is carried by free paths of over 0.98 nm, in modes that hold 5.4% of the heat capacity. Half is carried by phonons that are faster than 2.9 km/s, and half by those that live longer than 0.32 ps. These medians follow whichever modes still carry the heat, so more scattering can raise them.", "By frequency, in steps of 100 cm⁻¹ from zero, the shares of the heat are 29, 1, 3, 32, 16, 1, 5, 1 and 8%, with 4% above 900. By branch, counted from the lowest at each wavevector, the first 6 carry 9, 10, 8, 2, 1 and 1%, and the other 12 together 69%.", "These are the 8 modes with the largest shares of the heat on this mesh of 2,197 wavevectors, each with its number of equivalent wavevectors, its frequency, speed and lifetime, and their joint share: branch 1 at q = (1/13, 0, −1/13), ×2, 9 cm⁻¹, 2.9 km/s, 5.1 ps, 0.7%; branch 3 at q = (1/13, 1/13, −1/13), ×4, 29 cm⁻¹, 3.9 km/s, 1.4 ps, 0.6%; branch 3 at q = (1/13, 1/13, 0), ×4, 35 cm⁻¹, 4.6 km/s, 0.76 ps, 0.5%; branch 3 at q = (0, 1/13, 0), ×2, 27 cm⁻¹, 4.3 km/s, 1.4 ps, 0.5%; branch 1 at q = (1/13, 0, 0), ×2, 9 cm⁻¹, 3.3 km/s, 2.4 ps, 0.5%; branch 1 at q = (1/13, 1/13, 0), ×4, 14 cm⁻¹, 2.8 km/s, 1.9 ps, 0.5%; branch 17 at q = (0, 1/13, 1/13), ×4, 850 cm⁻¹, 16 km/s, 0.08 ps, 0.3%; branch 2 at q = (0, 0, 1/13), ×2, 15 cm⁻¹, 2.5 km/s, 3.1 ps, 0.3%. The modes nearest Γ also stand for the longer waves that the mesh misses, so their shares, and those of the lowest frequencies, depend on the mesh. The four-phonon rates are sampled at random, so the lifetime and share of a mode that is scattered mostly that way can be far off.", "It would be 70% higher without four-phonon scattering, the same with one isotope of each element, and 1% lower by relaxation times, which treat every collision as resisting the flow. Tunnelling between modes gives 58% of it, or 0.63 W/(m K), which is left out of the shares of the heat above. In grains of 100 nm, whose walls scatter every phonon, it is 1.07 W/(m K), or 100% as much. That includes 0.63 W/(m K) of tunnelling, which was calculated again with the walls' scattering added to the modes' widths. Of the heat in those grains, tunnelling aside, half is carried below 345 cm⁻¹ and nine tenths below 830, and the lowest three branches carry 27%. Tunnelling isn't calculated again for the mean values without four-phonon scattering and with one isotope of each element, but is held at 0.63 W/(m K).", "By the fitted force constants, the lowest optical mode at Γ is 79 cm⁻¹, with 61% of its kinetic energy on F, 26% on P and 13% on O; and the lowest mode of the waves that double the cell, at q = (0, 1/2, 1/2), is 39 cm⁻¹, with 49% of its kinetic energy on F, 32% on P and 19% on O. Under 40 cm⁻¹ the fit can be off by tens of cm⁻¹, and can hide a weak instability. A mode can be low because its atoms are heavy, so these shares needn't show which atom is held most loosely.", "At 600 K its phonons are strongly damped. Heat then also shifts their frequencies, which is left out, and can change the value by a third or more. The widths and the four-phonon share may be too high, and the conductivity too low, since the crystal has stiff bonds, with phonons up to 999 cm⁻¹, and where such bonds swing, as in a molecular ion, this method can overstate four-phonon scattering.", "A separate calculation of its harmonic spectrum, by frozen waves, found no imaginary mode at its own wavevectors.", "The remaining notes are on the crystal's structure and ground state.", "The crystal's relaxation moved far from the starting structure.", "The crystal's relaxation began in space group P1 with 6 atoms in the primitive cell, and ended within 0.03 Å of the higher symmetry of space group P2_1."]}, "run_times": {"this_property": ["Drawing of randomly displaced supercells: 1 s on 4 vCPUs (Intel Xeon).", "r²SCAN+rVV10 single point, 246 runs: from 6 s (18 atoms, 9 k-points) to 18 s (30 atoms, 12 k-points) on 4 vCPUs (Intel Xeon), summing to 45 min.", "r²SCAN+rVV10 single point, 2 runs (30 atoms, 16 k-points): 3 to 8 s each on 16 vCPUs.", "r²SCAN DFPT permittivity and Born charges with their ground state (6 atoms, 96 k-points, further k-points of its own for the field's response): 25 s on 4 vCPUs (Intel Xeon).", "phono3py and FourPhonon, phonon Boltzmann transport with three-phonon scattering and randomly sampled four-phonon processes, after a fit of force constants to given forces (6 atoms, 2,197 three-phonon q-points): 10 min on 16 vCPUs (AMD EPYC).", "Together these used 5.8 vCPU-hours."]}}